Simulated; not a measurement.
{"formula": "BaGeOF4", "space_group": "Pbcm", "property": "Seebeck coefficient against doping and temperature", "of": {"carriers": "holes"}, "method": {"name": "Boltzmann equation at a constant relaxation time, on r²SCAN's bands with spin–orbit coupling", "program": "The DFT code and BoltzTraP2 26.3.1", "known_error": "In our only tests with gaps over 1 eV in r²SCAN, on three oxides and TiCoSb, whose gaps reach 2.2 eV, it fell short of all 14 measured coefficients, typically by a third. Our checks add no k-points between the lines that a note describes, so a value can occasionally be off by several times what they show, above all where many bands cross near an edge, as in a supercell."}, "notes": ["Each mass is that of one parabolic band with as many holes and the same conductivity or Seebeck coefficient.", "While one sign of carrier conducts, the coefficient depends on how the relaxation time changes with energy, and not on its length. The second set of values has scattering in proportion to the density of states, which in doped crystals missed measurements by more, nearly always falling short, and sometimes had the wrong sign.", "The highest power factor is sought among the dopings of 10¹⁷ to 10²¹ per cm³ that give the coefficient the carriers' own sign, and leave the Fermi level within 0.5 eV of the gap.", "Doping only moves the Fermi level in the static crystal's bands, which is crude at 10²¹ per cm³. Phonon drag and polarons are left out, and whether the crystal can be so doped or so heated isn't calculated.", "The remaining notes are on the crystal's structure and ground state.", "The gap of a halide in r²SCAN is typically 25 to 35% too narrow, by our tests."], "caution": "Some of these results are doubtful; see the notes after them.", "values": {"net_doping_per_cm3": [1e+18, 1e+19, 1e+20, 1e+21], "seebeck_coefficient_microvolt_per_K": {"300 K": [712, 514, 315, 112], "600 K": [750, 551, 352, 146], "900 K": [767, 568, 369, 164]}, "seebeck_coefficient_with_scattering_by_density_of_states_microvolt_per_K": {"300 K": [736, 537, 340, 144], "600 K": [781, 582, 383, 177], "900 K": [795, 596, 397, 189]}, "seebeck_coefficient_by_axis_microvolt_per_K": {"a": {"300 K": [673, 474, 273, 48], "600 K": [693, 495, 294, 79], "900 K": [710, 511, 311, 101]}, "b": {"300 K": [650, 452, 251, 28], "600 K": [677, 478, 278, 60], "900 K": [693, 494, 294, 80]}, "c": {"300 K": [714, 516, 317, 113], "600 K": [751, 552, 353, 147], "900 K": [768, 569, 370, 164]}}, "conductivity_over_relaxation_time_1e18_per_ohm_m_s": {"300 K": [0.014, 0.14, 1.4, 14], "600 K": [0.013, 0.13, 1.3, 13], "900 K": [0.013, 0.13, 1.3, 12]}, "conductivity_over_relaxation_time_by_axis_1e18_per_ohm_m_s": {"a": {"300 K": [0.00024, 0.0024, 0.024, 0.16], "600 K": [0.00015, 0.0015, 0.015, 0.11], "900 K": [0.00011, 0.0011, 0.011, 0.081]}, "b": {"300 K": [0.00095, 0.0095, 0.09, 0.51], "600 K": [0.00051, 0.0051, 0.049, 0.32], "900 K": [0.00034, 0.0034, 0.033, 0.23]}, "c": {"300 K": [0.042, 0.41, 4.1, 40], "600 K": [0.039, 0.39, 3.9, 38], "900 K": [0.037, 0.37, 3.7, 36]}}, "fermi_level_below_the_valence_band_top_eV": {"300 K": [-0.16, -0.1, -0.04, 0.04], "600 K": [-0.36, -0.24, -0.12, 0.03], "900 K": [-0.56, -0.39, -0.2, 0.0]}, "conductivity_mass_in_electron_masses": {"300 K": [2.0, 2.0, 2.0, 2.1], "600 K": [2.1, 2.1, 2.1, 2.2], "900 K": [2.2, 2.2, 2.3, 2.3]}, "seebeck_mass_in_electron_masses": {"300 K": [5.5, 5.4, 5.3, 4.1], "600 K": [3.6, 3.6, 3.6, 2.9], "900 K": [2.8, 2.8, 2.7, 2.3]}, "highest_power_factor_over_relaxation_time_1e10_W_per_m_K2_s": {"300 K": 21, "600 K": 29, "900 K": 33}, "doping_at_that_power_factor_per_cm3": {"300 K": 5e+20, "600 K": 6e+20, "900 K": 7e+20}, "seebeck_coefficient_at_that_power_factor_microvolt_per_K": {"300 K": 181, "600 K": 189, "900 K": 192}, "gap_of_these_bands_eV": 5.06}, "structure": {"cell": {"a": 5.304, "b": 13.34, "c": 5.34}, "sites": [["Ba", "4d", 0.2362, 0.1008, 0.25], ["Ge", "4d", 0.1994, 0.8234, 0.25], ["O", "4c", 0.941, 0.25, 0], ["F", "4d", 0.0809, 0.4093, 0.25], ["F", "4d", 0.4902, 0.2689, 0.25], ["F", "8e", 0.321, 0.5837, 0.517]], "relaxed_in": "r²SCAN", "starting_structure": "a guess, made by putting other elements into another crystal's structure, and relaxing or resizing it with learned potentials"}, "ground_state": {"method": "r²SCAN", "program": "dft", "energy_above_hull_meV_per_atom": 0, "magnetic_order": "none"}, "notes_on_the_results": {"notes": ["The bands have a gap of 5.06 eV, against a gap of 5.06 eV without spin–orbit coupling.", "The sums count the calculated bands' states within 1.2 eV of the band edges, with BoltzTraP2's limit on the Fermi function's argument (fd._FD_XMAX) set to 60. For the second set, our script finds the mean squared velocity at each energy in bins of 0.005 meV, on up to eight randomly shifted k-meshes.", "BoltzTraP2 interpolated the bands from 651 k-points that symmetry leaves distinct, and misses further points near the edges by about 1 meV. The crystal's lattice planes lie up to 13.3 Å apart, so each k-point near a band edge was put on a line of 16 across the zone, at right angles to those planes. As a check, the sums were repeated with lines of half as many, and with a Fourier series that is smoother from one line to the next, each time with other random shifts. That changes the given tables of Seebeck coefficients and conductivities by 2% or less, with a coefficient's size taken as at least 86 μV/K and at most 500.", "The values without an axis are for grains of all orientations side by side. It can conduct under 5% as well along a and along b as it does at best, so the coefficient there is of little use."]}, "run_times": {"this_property": ["r²SCAN+SOC single point with band energies, 3 runs (28 atoms, 36 k-points): from 39 s (bands at 27 k-points) to 2.9 min (bands at 168 k-points) on 16 vCPUs (Intel Xeon), summing to 5.1 min.", "r²SCAN+SOC single point with band energies, 3 runs (28 atoms, 36 k-points): from 4.2 min to 5.5 min (both of those: bands at 137 k-points) on 16 vCPUs (Intel Xeon), summing to 15 min.", "BoltzTraP2, band interpolation and Boltzmann transport, 3 runs (28 atoms, 10 bands): from 15 s (342 irreducible k-points) to 24 s (651 irreducible k-points) on 4 vCPUs (AMD EPYC), summing to 61 s.", "Together these used 5.5 vCPU-hours."]}}